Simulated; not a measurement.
{"formula": "Ba2EuO3Br", "space_group": "P4/nmm", "property": "relaxed structure and formation energy", "method": {"name": "r²SCAN", "program": "dft", "known_error": "On oxides and halides in our tests, it missed measured formation enthalpies by 0.07 eV per atom and volumes by 1% on average. Its competing phases and elements may have used any of our builds. Put on one zero, their energies agreed within 0.13 meV per atom in nine of ten, but about one magnetic run in fifty ended in another state."}, "notes": ["A learned potential took the relaxation's first steps, and DFT finished it. No distortion of lower symmetry was looked for, except any that an order of spins or orbitals brings, so the crystal may be unstable against one.", "The hull is built from a list of measured and predicted phases of these elements, in the same method. Most of those were relaxed by a learned potential and then loosely by DFT, which in a few left the potential's cell as it was.", "A label such as Ba1 counts that element's sites, in the structure's order.", "Our list of phases has no other structure of this formula, so none was compared.", "r²SCAN puts Eu's filled 4f levels too high, which narrows the gap of a compound of divalent Eu or closes it, and its volume can be 5% too small. It also binds trivalent Eu too weakly, by about 0.6 eV for each Eu atom beyond its usual error, in our test against measurement.", "Beside the open 4f shell of trivalent Ce, Eu or Yb, the gap in r²SCAN usually opens at the 4f levels, and was 4 to 8 times too narrow in our tests on five oxides.", "r²SCAN can choose the wrong magnetic order, or give one to a crystal that really has none."], "caution": "Some of these results are doubtful; see the notes after them.", "values": {"formation_energy_eV_per_atom": -2.882, "energy_above_hull_meV_per_atom": 15, "cohesive_energy_eV_per_atom": 5.18, "band_gap_eV": 0.29, "gap_is_direct": false, "least_direct_gap_eV": 0.65, "density_g_per_cm3": 6.0, "volume_Å3_per_atom": 21.93, "magnetic_order": "ferromagnetic", "kind_of_order_is_decided_in_this_method": false, "net_moment_μB_per_formula_unit": 6.0, "dimensions_of_bonding": 3, "is_polar": false, "nearest_neighbours_Å": {"Eu–O": 2.21, "Ba–O": 2.46, "Eu–Br": 3.25}, "neighbours": {"Ba1": "9 O (1 at 2.46, 4 at 3.14 and 4 at 3.18 Å)", "Ba2": "4 O at 2.78 Å and 5 Br (4 at 3.40 and 1 at 3.56 Å)", "Eu": "5 O (1 at 2.21 and 4 at 2.26 Å) and 1 Br at 3.25 Å [EuO₅Br octahedron, uneven bonds, angles 81 to 99°]", "O1": "1 Eu at 2.21 Å and 5 Ba (1 at 2.46 and 4 at 3.18 Å)", "O2": "2 Eu at 2.26 Å (162° apart) and 4 Ba (2 at 2.78 and 2 at 3.14 Å)", "Br": "1 Eu at 3.25 Å and 5 Ba (4 at 3.40 and 1 at 3.56 Å)"}, "shortest_distances_of_other_pairs_Å": {"Ba–Eu": 3.67, "Ba–Ba": 3.86}, "lowest_mixture_of_other_formulas": [{"formula": "BaEu2O4", "space_group": "Pnma", "share_of_atoms": 0.5, "formation_energy_eV_per_atom": -3.057, "structure_is_from": "the Materials Project"}, {"formula": "Ba2OBr2", "space_group": "Ibam", "share_of_atoms": 0.357, "formation_energy_eV_per_atom": -2.729, "structure_is_from": "the Materials Project"}, {"formula": "BaO", "space_group": "Fm-3m", "share_of_atoms": 0.143, "formation_energy_eV_per_atom": -2.759, "structure_is_from": "the Materials Project"}], "energy_above_that_mixture_meV_per_atom": 15}, "structure": {"origin_choice": 2, "cell": {"a": 4.474, "c": 15.335}, "sites": [["Ba", "2c", 0.25, 0.25, 0.0915], ["Ba", "2c", 0.25, 0.25, 0.3431], ["Eu", "2c", 0.25, 0.25, 0.7873], ["O", "2c", 0.25, 0.25, 0.9313], ["O", "4f", 0.75, 0.25, 0.2354], ["Br", "2c", 0.25, 0.25, 0.5751]], "relaxed_in": "r²SCAN", "before_relaxation": {"source": "a calculated one, made by putting other elements into a structure from the Materials Project or the Crystallography Open Database and relaxing it with the learned potential PET-OMat", "space_group": "P4/nmm", "origin_choice": 2, "cell": {"a": 4.499, "c": 15.896}, "sites": [["Ba", "2c", 0.25, 0.25, 0.0881], ["Ba", "2c", 0.25, 0.25, 0.339], ["Eu", "2c", 0.25, 0.25, 0.7885], ["O", "2c", 0.25, 0.25, 0.9304], ["O", "4f", 0.75, 0.25, 0.2334], ["Br", "2c", 0.25, 0.25, 0.5809]]}}, "notes_on_the_results": {"notes": ["Through its 9 O, Ba1 shares faces with 5 Ba and 4 Eu, edges with 4 Ba, and corners with 8 Ba and 1 Eu. Through its 4 O and 5 Br, Ba2 shares faces with 5 Ba and 4 Eu, edges with 4 Ba, and corners with 8 Ba and 1 Eu. Through its 5 O and 1 Br, Eu shares faces with 8 Ba, and corners with 2 Ba and 4 Eu (Eu–O–Eu 162°).", "The formation energy is relative to bcc Ba, distorted bcc Eu (antiferromagnetic in r²SCAN), O₂ molecules and solid Br₂.", "Its Eu has a moment of about 6 μB, which marks it as trivalent, or nearly so. The real trivalent ion has no moment in its ground state, since its orbital moment, which is left out here, cancels its spin. r²SCAN also puts its one empty majority-spin 4f level at or just above the Fermi level, which closes any real gap or makes it far too narrow.", "The magnetic order is undecided, since the lowest states are too close to rank with confidence.", "A distortion to a lower symmetry strains the crystal by up to 0.4%, which is averaged out in the structure that is given.", "The band gap is indirect, from Z to M. Both edges of the gap belong to the majority spin. The least direct gap within one spin lies at M."]}, "run_times": {"relaxation_and_ground_state": ["The learned potential PET-OMat, first guess at the structure, which DFT may not use (14 atoms): 9 s on 4 vCPUs (AMD EPYC).", "r²SCAN single point, 5 runs (14 atoms, spin-polarised): from 57 s (32 k-points) to 3.6 min (128 k-points, light settings) on 4 vCPUs (Intel Xeon), summing to 9.5 min.", "r²SCAN single point, 4 runs (spin-polarised): from 26 s to 73 s (both of those: 28 atoms, 64 k-points, light settings) on 16 vCPUs (Intel Xeon), summing to 3.0 min.", "r²SCAN relaxation (14 atoms, 144 k-points, spin-polarised, 9 steps): 3.9 min on 16 vCPUs (Intel Xeon).", "r²SCAN single point, 12 runs (spin-polarised): from 12 s (14 atoms, 120 k-points, light settings) to 43 s (28 atoms, 64 k-points, light settings) on 16 vCPUs, summing to 4.4 min.", "r²SCAN single point (14 atoms, 64 k-points, spin-polarised, light settings): 50 s on 4 vCPUs (Intel Xeon).", "r²SCAN relaxation, 3 runs (spin-polarised): from 22 s (14 atoms, 64 k-points, 8 steps) to 25 s (14 atoms, 120 k-points, 2 steps) on 16 vCPUs (Intel Xeon), summing to 72 s.", "r²SCAN single point with band energies, 2 runs (14 atoms, 120 k-points, spin-polarised): 33 s (bands at 15 k-points) and 40 s (bands at 102 k-points) on 16 vCPUs (Intel Xeon).", "Together these used 4.3 vCPU-hours."]}}